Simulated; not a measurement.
{"formula": "Ti2VB2", "space_group": "Immm", "property": "orbital make-up of the electronic states", "method": {"name": "r²SCAN, with Löwdin's projections of the states", "program": "our DFT code", "known_error": "In our tests on 61 crystals, our DFT code and VASP agreed within 0.05 eV on a centre and 1 point on a share nine times in ten, but another choice of orbitals often changes a share by 10 to 60% of itself, and typically moves a centre by 0.1 eV, or by 0.3 for an early metal's d and 0.7 for a metal's p."}, "notes": ["Our DFT code projects the states on free atoms' orbitals, made orthogonal by Löwdin's method, and our own script averages over energy, so counts and shares are approximate.", "A shell's centre is the mean energy of the middle 80% of its filled states, over all its element's atoms, and its marks are the means around their 10% and 90% points. Its count includes its share of the bonds, so a formally empty shell has one too.", "Energies are from the Fermi level, and states are counted down to −17 eV. A shell may have gaps between its marks, so its centre is a mean and needn't be a level. Weight in a distant band can pull a mark far out, and the centre too.", "Densities of states are of both spins, and are converged to about 5%, except beside narrow peaks and in dips. Those at the Fermi level are averaged over about 0.1 eV, so beside a steep edge they take in its tail.", "The rest of the states lies in shells that aren't named, such as most elements' outer s, or in no orbital, as between the atoms. Most metals' empty p shells aren't projected on, so their neighbours' counts and shares take in part of that weight.", "The remaining notes are on the crystal's structure and ground state.", "r²SCAN can give a metal moments that are too large, or that the real one lacks, and can choose the wrong order."], "structure": {"cell": {"a": 3.185, "b": 4.83, "c": 7.319}, "sites": [["Ti", "4i", 0, 0, 0.2929], ["V", "2b", 0, 0.5, 0.5], ["B", "4g", 0, 0.3154, 0]], "relaxed_in": "r²SCAN", "starting_structure": "a calculated one from the Alexandria database"}, "values": {"filled_shells": {"Ti 3d": {"electrons_per_atom": 2.8, "centre_eV": -1.77, "lower_mark_eV": -5.1, "upper_mark_eV": -0.4}, "V 3d": {"electrons_per_atom": 3.9, "centre_eV": -1.77, "lower_mark_eV": -4.3, "upper_mark_eV": -0.4}, "B 2p": {"electrons_per_atom": 2.7, "centre_eV": -3.16, "lower_mark_eV": -6.4, "upper_mark_eV": -1.3}}, "states_at_the_fermi_level_per_eV_per_atom": 0.58, "mean_states_per_eV_per_atom_in_ranges_from_the_fermi_level": {"−1.5 to 0 eV": 0.71, "−0.3 to 0 eV": 0.54, "0 to 0.3 eV": 0.77, "0 to 1.5 eV": 0.56}, "shares_at_the_fermi_level_percent": {"Ti 3d": 57, "V 3d": 30, "B 2p": 7, "the rest": 6}, "states_at_the_fermi_level_per_eV_per_atom_of_its_element": {"Ti 3d": 0.83, "V 3d": 0.85, "B 2p": 0.1}}, "ground_state": {"method": "r²SCAN", "program": "our DFT code", "energy_above_hull_meV_per_atom": 99, "magnetic_order": "antiferromagnetic"}, "notes_on_the_results": {"notes": ["Within 1.5 eV of the Fermi level the density of states, per eV and atom and averaged over about 0.1 eV, is highest (0.90) at −0.95 eV. Within 1.5 eV of the Fermi level it is lowest (0.29) at +0.85 eV."]}, "run_times": {"this_property": ["Our DFT code, r²SCAN single point with density of states (10 atoms, 440 k-points, 2,646-point k-mesh for the density of states, spin-polarised): 66 s on 16 vCPUs (Intel Xeon)."]}}